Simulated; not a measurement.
{"formula": "Ni6GaSe2", "space_group": "I4mm", "property": "plasma frequency and Fermi velocity", "method": {"name": "r²SCAN", "program": "The DFT code and BoltzTraP2 26.3.1", "known_error": "In our tests on 28 metals, its plasma frequencies missed the measured ones by 13% in the median and were mostly too high, most of all in the magnets Fe and FeSn, at 1.7 and 2.6 times the measured."}, "notes": ["BoltzTraP2 interpolated the bands from 5772 irreducible k-points. The sums over the Fermi surface are at 300 K, without spin–orbit coupling, averaged over magnetic domains. The plasma frequency is Drude's, unscreened. All electrons are taken to have one mean free path λ, which isn't calculated. Correlations that make electrons heavier are left out.", "These are the figures of the magnetic order that is given, and can change much with that order."], "caution": "The crystal's structure or ground state is in some doubt; see the notes after the results.", "structure": {"cell": {"a": 3.575, "c": 18.427}, "sites": [["Ni", "2a", 0, 0, 0], ["Ni", "2a", 0, 0, 0.2978], ["Ni", "4b", 0, 0.5, 0.0952], ["Ni", "4b", 0, 0.5, 0.404], ["Ga", "2a", 0, 0, 0.4993], ["Se", "2a", 0, 0, 0.1738], ["Se", "2a", 0, 0, 0.8167]], "relaxed_in": "r²SCAN", "starting_structure": "a calculated one, made by putting other elements into a structure from the Materials Project or the Crystallography Open Database and relaxing it with the learned potential PET-OMat"}, "values": {"plasma_frequency_eV": 2.37, "rms_fermi_velocity_1e5_m_per_s": 2.34, "resistivity_times_mean_free_path_1e-16_ohm_m2": 22.7, "lowest_plasma_frequency_eV": 1.85, "highest_plasma_frequency_eV": 2.6, "resistivity_times_mean_free_path_along_best_axis_1e-16_ohm_m2": 18.5, "resistivity_times_mean_free_path_along_worst_axis_1e-16_ohm_m2": 41.9, "spin_polarisation_of_current_percent": 12}, "ground_state": {"method": "r²SCAN", "program": "dft", "energy_above_hull_meV_per_atom": 51, "magnetic_order": "ferrimagnetic", "kind_of_order_is_decided_in_this_method": false}, "notes_on_the_results": {"notes": ["The plasma frequency is 2.60 eV in the ab plane and 1.85 along c, with a root mean square of 2.37.", "The resistivity times λ is 18.5 × 10⁻¹⁶ Ω m² in the ab plane and 41.9 along c, with a harmonic mean of 22.7.", "The mean plasma frequency is 1.78 eV for the majority spin and 1.57 eV for the minority spin, which add in squares. In these sums the two spins have 0.22 and 0.30 states per eV and atom, with root-mean-square velocities of 2.68 and 2.05 × 10⁵ m/s. With one relaxation time, the current's spin polarisation is 12%, in favour of the majority spin.", "The remaining notes are on the crystal's structure and ground state.", "The magnetic order is undecided, since the lowest states are too close to rank with confidence. DFT often gives a metal weak moments that the real one lacks, so this one's may not be real."]}, "run_times": {"this_property": ["r²SCAN single point with band energies, 33 runs (18 atoms, 400 k-points, spin-polarised): from 2.4 min (bands at 112 k-points) to 4.2 min (bands at 320 k-points) on 16 vCPUs (AMD EPYC), summing to 1.8 h.", "BoltzTraP2, band interpolation and Boltzmann transport, 4 runs (18 atoms): from 4 s (18 bands, 112 irreducible k-points) to 17 s (20 bands, 1,926 irreducible k-points) on 4 vCPUs (Intel Xeon), summing to 31 s.", "BoltzTraP2, band interpolation and Boltzmann transport (18 atoms, 21 bands, 5,772 irreducible k-points): 1.9 min on 32 vCPUs (AMD EPYC).", "Together these used 30 vCPU-hours."]}}